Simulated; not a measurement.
{"formula": "Ti3As", "space_group": "P4_2/n", "property": "surface energy and work function", "of": {"face": "(1 1 0)", "termination": "Ti, with Ti at 0.09 Å, TiAs at 0.47 Å, As at 1.03 Å, Ti at 1.51 Å and 2 Ti at 2.65 Å beneath it as cut"}, "method": {"name": "r²SCAN on a slab", "program": "dft", "known_error": "In our r²SCAN tests on four faces of Fe and Ni, work functions were 0.25 to 1.0 eV too low, and Fe's mean surface energy matched measurement; other magnets' are untested."}, "notes": ["The slab was started in the crystal's magnetic order, and no other was tried at the face.", "The surface stress is rough: in our test on one face of a metal, it went from 0.8 to 1.9 N/m with the mesh and the thickness.", "The moments are sizes, for each element's outermost atoms, however deep those lie. Each is within a sphere whose radius is about 0.4 of its atom's shortest bond, so a change in that bond at the face changes the value by that alone.", "The cut breaks 27.3 Ti–Ti (2.93 to 3.04 Å) and 16.4 Ti–As (2.61 to 2.69 Å) bonds per nm², for the two new faces together.", "The slab is bare and stoichiometric. A learned potential (PET-OMat) chose its cut and starting positions, from which r²SCAN relaxed it. A reconstruction may have been missed, and no other thickness was tried."], "caution": "Some of these results are doubtful; see the notes after them.", "structure": {"origin_choice": 2, "cell": {"a": 10.135, "c": 5.109}, "sites": [["Ti", "8g", 0.0345, 0.5681, 0.2438], ["Ti", "8g", 0.1066, 0.2219, 0.0367], ["Ti", "8g", 0.145, 0.6675, 0.7123], ["As", "8g", 0.0449, 0.2087, 0.5383]], "relaxed_in": "r²SCAN", "starting_structure": "a calculated one from the Materials Project", "slab": {"atoms": 64, "thickness_A": 14.3, "surface_cell": {"a": 5.11, "b": 14.33, "gamma": 90.0}}}, "values": {"surface_energy_J_per_m2": 1.67, "work_function_eV": 3.29, "tensile_surface_stress_averaged_over_directions_N_per_m": -0.2, "outer_atoms_move_out_from_slab_middle_A": {"Ti": -0.29}, "moment_within_spheres_of_topmost_atoms_μB": {"Ti": 0.44}, "their_moment_within_spheres_in_the_crystal_μB": {"Ti": 0.06}}, "ground_state": {"method": "r²SCAN", "program": "dft", "energy_above_hull_meV_per_atom": 0, "magnetic_order": "antiferromagnetic"}, "notes_on_the_results": {"notes": ["Those differ slightly, which adds to the error of any difference between the runs, and can by itself fail a check.", "The remaining notes are on the crystal's structure and ground state.", "Only some starts reach its moments, and DFT often gives such a metal moments that the real one lacks, so this one's may not be real."]}, "run_times": {"this_property": ["The learned potential PET-OMat, first guess at the structure, which DFT may not use (32 atoms): 8 s on 4 vCPUs (Intel Xeon).", "The learned potential PET-OMat, screening and relaxations of candidate slabs, 3 runs (at most 96 atoms): from 37 s (1 face) to 2.2 min (8 faces) on 16 vCPUs, summing to 3.6 min.", "r²SCAN relaxation in a fixed cell, 4 runs (64 atoms, spin-polarised, cell with vacuum): from 4.9 min (24 k-points, 5 steps) to 11 min (32 k-points, 6 steps) on 16 vCPUs (Intel Xeon), summing to 34 min.", "r²SCAN single point, 8 runs (spin-polarised): from 4.0 min (32 atoms, 462 k-points) to 16 min (64 atoms, 66 k-points, cell with vacuum) on 16 vCPUs (Intel Xeon), summing to 61 min.", "r²SCAN relaxation in a fixed cell (64 atoms, 32 k-points, spin-polarised, cell with vacuum, 4 steps): 3.2 h on 16 vCPUs (Intel Xeon).", "Together these used 77 vCPU-hours.", "These runs were for 5 cuts of its faces together."]}}